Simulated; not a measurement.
{"material": "amorphous Hf₀.₈Al₀.₂O₁.₉ on monolayer MoTe₂", "family": "amorphous insulators on monolayer channels", "design": {"channel": "MoTe2", "host": "Hf", "guest": "Al", "share": 0.2, "nitrogen": 0}, "what": "one periodic stack of amorphous Hf₀.₈Al₀.₂O₁.₉ and monolayer MoTe₂, with two interfaces", "formula": "Al10Hf40Mo12H8O99Te24", "method": "A stack is periodic, with one perfect trigonal prismatic sheet of 12 formula units between the two faces of a film of the insulator. The film was melted and quenched alone by the learned potential PET-MAD, with every mass set to 25 u, and four hydrogens on each face, which extra anions balance (two H₂O in an oxide). Restraints kept it within 21 Å, the anions apart, and each hydrogen on an anion near its face. That potential, with D3's dispersion, laid the sheet on the film and set the stack's height. Then r²SCAN+rVV10 relaxed its atoms for up to about eight steps at Γ, and r²SCAN at one other k-point lined up the sheet and the film's middle by the potentials at their atoms. The insulator's edges are medians over 6 cells of the glass alone, which PET-MAD quenched and r²SCAN relaxed. They are from PBE0 with 1/ε∞ of exact exchange, in one snapshot of PET-MAD's zero-point and 300 K vibrations. The sheet is cut from the 2H crystal, as r²SCAN+rVV10 relaxes that. Its edges are the free sheet's in HSE06, each moved as spin–orbit coupling moves r²SCAN's. The code is our DFT code, but for the crystal, the spin–orbit shifts and the glass's ε∞, which are VASP's.", "check_against_measurements": {"summary": "This method failed its check, against 20 barriers for holes by photoemission on MoS₂ and WS₂ of one or more layers. A change of insulator was 1.31 eV off (root mean square), where 0.5 was allowed and predicting no change gives 1.28. The values were 1.0 eV off, and the worst, one each of TiO₂ and ZnO, 2.5 eV. Three changes of channel on silica were 0.95 eV off, against 0.57. Six conduction edges by internal photoemission were from 0.4 eV too low to 1.4 eV too high. These figures are from before hydrogen was tethered to the anions in the melt. The channel's gap, which the barrier for electrons subtracts, is unchecked, as are the density, the permittivity and the bonds.", "properties": {}}, "caveats": ["The barriers rest on the dipoles of the film's faces, which the potential and the assumed amount of hydrogen set, and the standard errors leave that out. The potential feels no long-range field, and nothing keeps a film unpolarised. So a stack's barriers are for the film's middle, between faces whose own can differ by 2 eV. An insulator that is grown on a sheet may meet it quite differently, and its screening of the sheet's gap isn't included.", "A stack has a gap if r²SCAN gives it over 0.3 eV at its one k-point. The others are averaged in, and the mean is unsound if they are the majority.", "By our own rule, a cell is partly crystallised if its cations' strongest Bragg peak is over half a perfect crystal's. Glassy ones have 0.15 to 0.4 of it, and some lie between.", "The hybrid's gaps of these glasses can miss those of real films by about 2 eV either way. Silica's is 9.9 eV against a measured 8.9 (Afanas'ev and Stesmans, 2000).", "The quick quench leaves defects in some films, such as molecules of water, or silicon with under four anions."], "this_stack": {"electron_barrier_ev": 1.921, "hole_barrier_ev": 3.095, "r2scan_gap_at_one_k_point_ev": 1.514}, "mean_of_all_stacks": {"electron_barrier_ev": 1.802, "hole_barrier_ev": 3.215, "percent_with_a_gap": 100.0}, "partly_crystallised": false, "strongest_bragg_peak_of_the_cations": 0.265, "closest_pair_across_without_hydrogen": {"atoms": "Te–O", "angstrom": 3.1}, "hydrogens_on_no_anion": 0, "oxygens_with_two_or_more_hydrogens": 0, "quench_ps": 13.8, "structure_from_learned_potential": {"lattice_angstrom": [[12.271, 0.0, 0.0], [-6.135, 10.627, 0.0], [0.0, 0.0, 24.205]], "sites_fractional": [["Mo", 0.1581, 0.6806, 0.064], ["Te", 0.8238, 0.3466, 0.9908], ["Te", 0.8239, 0.3479, 0.1395], ["Mo", 0.3235, 0.0135, 0.0641], ["Te", 0.9908, 0.6809, 0.9906], ["Te", 0.9907, 0.6804, 0.1381], ["Mo", 0.1574, 0.1812, 0.0649], ["Te", 0.824, 0.8472, 0.9919], ["Te", 0.8256, 0.8481, 0.1408], ["Mo", 0.3259, 0.5154, 0.0649], ["Te", 0.9899, 0.1799, 0.9906], ["Te", 0.9921, 0.1822, 0.1397], ["Mo", 0.4913, 0.8477, 0.0667], ["Te", 0.1586, 0.5133, 0.9902], ["Te", 0.1579, 0.5144, 0.138], ["Mo", 0.4905, 0.3471, 0.0649], ["Te", 0.1567, 0.0142, 0.9905], ["Te", 0.1581, 0.0148, 0.139], ["Mo", 0.6586, 0.6815, 0.0666], ["Te", 0.3242, 0.3479, 0.9904], ["Te", 0.3244, 0.3479, 0.1385], ["Mo", 0.8248, 0.0145, 0.0663], ["Te", 0.494, 0.6836, 0.9921], ["Te", 0.4912, 0.6812, 0.1405], ["Mo", 0.6571, 0.1823, 0.0657], ["Te", 0.3263, 0.8471, 0.9906], ["Te", 0.3234, 0.8479, 0.1387], ["Mo", 0.8237, 0.5133, 0.0649], ["Te", 0.4911, 0.1809, 0.9904], ["Te", 0.4875, 0.1779, 0.1385], ["Mo", 0.9911, 0.8483, 0.0654], ["Te", 0.6574, 0.5148, 0.9913], ["Te", 0.6568, 0.5126, 0.1399], ["Mo", 0.9905, 0.347, 0.0648], ["Te", 0.6562, 0.0153, 0.9933], ["Te", 0.6584, 0.0162, 0.14], ["O", 0.6004, 0.9502, 0.7704], ["Hf", 0.3223, 0.2087, 0.6074], ["Hf", 0.922, 0.2781, 0.5512], ["Hf", 0.5446, 0.0796, 0.7761], ["Al", 0.81, 0.6292, 0.3026], ["Hf", 0.0513, 0.1987, 0.6463], ["O", 0.2533, 0.9898, 0.577], ["Hf", 0.3966, 0.2234, 0.41], ["O", 0.0948, 0.2868, 0.7217], ["Hf", 0.0841, 0.8914, 0.6211], ["O", 0.9658, 0.8442, 0.3959], ["O", 0.3869, 0.9121, 0.3814], ["O", 0.5175, 0.3737, 0.4589], ["Hf", 0.5319, 0.3603, 0.7171], ["O", 0.8784, 0.4585, 0.6685], ["O", 0.7039, 0.1067, 0.3698], ["O", 0.6525, 0.8962, 0.2602], ["Hf", 0.8072, 0.2775, 0.4131], ["O", 0.4523, 0.8294, 0.6202], ["O", 0.8534, 0.1152, 0.8014], ["O", 0.6988, 0.5982, 0.4269], ["O", 0.2664, 0.2075, 0.5274], ["O", 0.7481, 0.4991, 0.5603], ["O", 0.4703, 0.2008, 0.7619], ["Al", 0.7586, 0.348, 0.2785], ["Hf", 0.1833, 0.03, 0.4974], ["Al", 0.652, 0.1105, 0.5388], ["O", 0.4083, 0.9842, 0.2735], ["O", 0.6602, 0.4973, 0.3335], ["O", 0.754, 0.734, 0.3173], ["O", 0.4939, 0.5597, 0.2839], ["Hf", 0.7513, 0.0618, 0.2995], ["O", 0.0349, 0.0516, 0.4733], ["O", 0.5369, 0.8657, 0.4426], ["O", 0.5417, 0.6689, 0.391], ["O", 0.7788, 0.0756, 0.5259], ["O", 0.0705, 0.6014, 0.4607], ["Hf", 0.217, 0.7641, 0.7718], ["O", 0.0726, 0.7766, 0.8163], ["O", 0.972, 0.6889, 0.6253], ["Hf", 0.7128, 0.0021, 0.436], ["Hf", 0.6485, 0.6525, 0.744], ["Al", 0.5294, 0.5256, 0.4275], ["O", 0.5496, 0.4802, 0.7741], ["O", 0.1504, 0.3307, 0.356], ["O", 0.3841, 0.5692, 0.5965], ["Hf", 0.11, 0.4653, 0.7534], ["O", 0.1201, 0.2482, 0.8386], ["O", 0.3445, 0.9583, 0.793], ["Hf", 0.9049, 0.5181, 0.5078], ["O", 0.7787, 0.8842, 0.4686], ["O", 0.2098, 0.6104, 0.8121], ["O", 0.2084, 0.512, 0.5267], ["Hf", 0.7893, 0.5451, 0.6388], ["O", 0.8076, 0.9049, 0.6014], ["O", 0.1715, 0.5008, 0.6667], ["O", 0.9452, 0.8598, 0.6808], ["O", 0.3438, 0.7398, 0.4887], ["Hf", 0.593, 0.7495, 0.3092], ["Hf", 0.7538, 0.263, 0.6541], ["O", 0.5893, 0.7289, 0.8068], ["O", 0.4616, 0.3965, 0.5686], ["O", 0.9089, 0.94, 0.7974], ["O", 0.8934, 0.6012, 0.3663], ["O", 0.3627, 0.1079, 0.6648], ["Hf", 0.2899, 0.0512, 0.7398], ["O", 0.0015, 0.4243, 0.3737], ["O", 0.7146, 0.1985, 0.7306], ["O", 0.7185, 0.9271, 0.8855], ["O", 0.7556, 0.2777, 0.5586], ["Hf", 0.8928, 0.9867, 0.5333], ["O", 0.0211, 0.9172, 0.5515], ["O", 0.8215, 0.697, 0.7659], ["O", 0.2289, 0.3306, 0.611], ["O", 0.2855, 0.4738, 0.7568], ["O", 0.1658, 0.6857, 0.2542], ["O", 0.4038, 0.7106, 0.3095], ["O", 0.1706, 0.3357, 0.4686], ["O", 0.7293, 0.9088, 0.3638], ["O", 0.4692, 0.9841, 0.6967], ["O", 0.197, 0.8774, 0.4646], ["O", 0.4876, 0.99, 0.5345], ["O", 0.9316, 0.1772, 0.2971], ["O", 0.5885, 0.3087, 0.2541], ["O", 0.7013, 0.8434, 0.7115], ["Hf", 0.131, 0.4834, 0.4437], ["Hf", 0.3261, 0.4982, 0.3305], ["O", 0.7412, 0.3482, 0.3547], ["O", 0.9048, 0.1616, 0.4221], ["O", 0.9711, 0.7351, 0.2781], ["O", 0.3746, 0.5519, 0.8722], ["Hf", 0.3259, 0.6879, 0.5672], ["Hf", 0.0048, 0.5756, 0.3054], ["O", 0.1598, 0.8696, 0.715], ["Hf", 0.7879, 0.7852, 0.4026], ["O", 0.4772, 0.6448, 0.706], ["Hf", 0.5207, 0.8408, 0.697], ["Hf", 0.5783, 0.3533, 0.5345], ["O", 0.7616, 0.4099, 0.4547], ["O", 0.9291, 0.3918, 0.2755], ["O", 0.6685, 0.175, 0.8331], ["Hf", 0.4379, 0.0139, 0.6155], ["O", 0.1456, 0.721, 0.3551], ["O", 0.1721, 0.4766, 0.2833], ["Al", 0.8376, 0.915, 0.6702], ["O", 0.2953, 0.5774, 0.4013], ["Al", 0.025, 0.3399, 0.3139], ["O", 0.4827, 0.1942, 0.5753], ["O", 0.4521, 0.2094, 0.3344], ["Hf", 0.0636, 0.5805, 0.6402], ["O", 0.4208, 0.4104, 0.3751], ["O", 0.3816, 0.3386, 0.6798], ["Hf", 0.3916, 0.6271, 0.7982], ["Hf", 0.5014, 0.3901, 0.2957], ["O", 0.8294, 0.5162, 0.2639], ["O", 0.9467, 0.3702, 0.7875], ["O", 0.6288, 0.0964, 0.6164], ["O", 0.1383, 0.0879, 0.6387], ["Hf", 0.0463, 0.744, 0.4225], ["Hf", 0.3092, 0.4187, 0.5334], ["Hf", 0.0256, 0.1395, 0.7777], ["O", 0.9246, 0.6788, 0.485], ["Hf", 0.3281, 0.4792, 0.6709], ["Hf", 0.3215, 0.8189, 0.3138], ["O", 0.3131, 0.3398, 0.2775], ["O", 0.094, 0.6195, 0.7246], ["O", 0.1393, 0.0556, 0.7659], ["Hf", 0.0826, 0.1944, 0.4179], ["O", 0.9872, 0.4735, 0.5715], ["Al", 0.7421, 0.4839, 0.3938], ["O", 0.646, 0.3501, 0.6587], ["Hf", 0.3888, 0.9238, 0.4618], ["O", 0.9294, 0.0652, 0.6976], ["O", 0.2023, 0.7251, 0.6001], ["O", 0.3856, 0.0966, 0.4624], ["O", 0.6672, 0.1455, 0.464], ["O", 0.9164, 0.2609, 0.636], ["Al", 0.8072, 0.2302, 0.794], ["Hf", 0.7314, 0.92, 0.8056], ["Al", 0.4386, 0.6928, 0.441], ["O", 0.3742, 0.7612, 0.7488], ["O", 0.4429, 0.5585, 0.4801], ["O", 0.2152, 0.1382, 0.4092], ["O", 0.9432, 0.3631, 0.4772], ["Hf", 0.9871, 0.8486, 0.7609], ["O", 0.0027, 0.1695, 0.5634], ["O", 0.6776, 0.1714, 0.2707], ["O", 0.6551, 0.5615, 0.6753], ["Al", 0.5183, 0.1446, 0.2819], ["H", 0.179, 0.5237, 0.2501], ["H", 0.015, 0.8129, 0.2984], ["H", 0.1455, 0.7211, 0.2229], ["H", 0.2392, 0.2616, 0.2868], ["H", 0.7696, 0.0103, 0.9005], ["H", 0.194, 0.319, 0.8536], ["H", 0.4487, 0.5546, 0.8868], ["H", 0.0233, 0.7191, 0.8453]]}, "structure_after_r2scan": {"lattice_angstrom": [[12.271, 0.0, 0.0], [-6.135, 10.627, 0.0], [0.0, 0.0, 24.205]], "sites_fractional": [["Mo", 0.0804, 0.672, 0.0585], ["Te", 0.7485, 0.3403, 0.9861], ["Te", 0.7524, 0.3419, 0.1334], ["Mo", 0.2493, 0.0126, 0.059], ["Te", 0.9154, 0.6738, 0.9844], ["Te", 0.9172, 0.6744, 0.1339], ["Mo", 0.08, 0.173, 0.0594], ["Te", 0.7491, 0.8389, 0.9873], ["Te", 0.7519, 0.8412, 0.1344], ["Mo", 0.2515, 0.5111, 0.0594], ["Te", 0.9143, 0.1724, 0.9846], ["Te", 0.9157, 0.1744, 0.1348], ["Mo", 0.4188, 0.842, 0.0609], ["Te", 0.0837, 0.507, 0.9841], ["Te", 0.0828, 0.5072, 0.1331], ["Mo", 0.4164, 0.3406, 0.0607], ["Te", 0.0818, 0.0084, 0.9842], ["Te", 0.0826, 0.0088, 0.1343], ["Mo", 0.5812, 0.6734, 0.0616], ["Te", 0.2496, 0.3415, 0.986], ["Te", 0.2474, 0.3414, 0.1333], ["Mo", 0.7495, 0.0085, 0.0604], ["Te", 0.419, 0.6782, 0.9858], ["Te", 0.4154, 0.6749, 0.1361], ["Mo", 0.5805, 0.1746, 0.0611], ["Te", 0.2511, 0.8426, 0.9861], ["Te", 0.2483, 0.8436, 0.1306], ["Mo", 0.7502, 0.509, 0.06], ["Te", 0.4173, 0.1769, 0.9851], ["Te", 0.4139, 0.174, 0.1354], ["Mo", 0.9189, 0.8408, 0.0597], ["Te", 0.582, 0.5083, 0.9867], ["Te", 0.5834, 0.5068, 0.1356], ["Mo", 0.9176, 0.3399, 0.059], ["Te", 0.582, 0.0096, 0.9873], ["Te", 0.5836, 0.0087, 0.1357], ["O", 0.6257, 0.9577, 0.7673], ["Hf", 0.3381, 0.2073, 0.6097], ["Hf", 0.9316, 0.2751, 0.5531], ["Hf", 0.5602, 0.0793, 0.7774], ["Al", 0.8249, 0.6321, 0.3027], ["Hf", 0.0652, 0.1992, 0.6469], ["O", 0.2668, 0.9848, 0.5777], ["Hf", 0.4173, 0.2252, 0.4116], ["O", 0.1112, 0.288, 0.7217], ["Hf", 0.0982, 0.8948, 0.6205], ["O", 0.9807, 0.8457, 0.3972], ["O", 0.4041, 0.9123, 0.3829], ["O", 0.5345, 0.373, 0.463], ["Hf", 0.5515, 0.3666, 0.7197], ["O", 0.8935, 0.4609, 0.6703], ["O", 0.7243, 0.11, 0.3719], ["O", 0.6676, 0.9007, 0.2626], ["Hf", 0.8297, 0.2796, 0.4146], ["O", 0.4673, 0.8263, 0.6229], ["O", 0.8718, 0.1198, 0.7997], ["O", 0.7169, 0.5968, 0.4273], ["O", 0.2817, 0.2069, 0.5299], ["O", 0.7645, 0.5014, 0.5616], ["O", 0.4884, 0.2028, 0.7616], ["Al", 0.7813, 0.3556, 0.2799], ["Hf", 0.2011, 0.0313, 0.4969], ["Al", 0.6635, 0.1071, 0.5413], ["O", 0.4331, 0.9897, 0.2745], ["O", 0.6809, 0.4987, 0.3334], ["O", 0.7712, 0.7367, 0.3193], ["O", 0.5141, 0.5628, 0.2869], ["Hf", 0.7699, 0.066, 0.3008], ["O", 0.0538, 0.0543, 0.4738], ["O", 0.5504, 0.8627, 0.445], ["O", 0.5605, 0.6692, 0.3939], ["O", 0.7928, 0.0752, 0.5308], ["O", 0.0839, 0.6012, 0.4592], ["Hf", 0.236, 0.7648, 0.7755], ["O", 0.092, 0.7779, 0.8207], ["O", 0.99, 0.6911, 0.626], ["Hf", 0.727, 0.0019, 0.4382], ["Hf", 0.6688, 0.6572, 0.7477], ["Al", 0.5476, 0.5244, 0.4299], ["O", 0.5635, 0.4844, 0.7769], ["O", 0.1753, 0.3247, 0.3526], ["O", 0.4019, 0.5677, 0.5982], ["Hf", 0.1277, 0.4652, 0.7555], ["O", 0.1398, 0.2636, 0.8357], ["O", 0.3645, 0.9603, 0.7965], ["Hf", 0.9214, 0.5215, 0.5093], ["O", 0.7946, 0.8848, 0.4708], ["O", 0.2301, 0.6093, 0.8149], ["O", 0.2227, 0.5073, 0.5302], ["Hf", 0.807, 0.5486, 0.64], ["O", 0.8379, 0.9122, 0.6034], ["O", 0.1865, 0.4989, 0.6677], ["O", 0.964, 0.8588, 0.6851], ["O", 0.354, 0.7338, 0.4889], ["Hf", 0.6108, 0.7541, 0.3115], ["Hf", 0.7665, 0.265, 0.6553], ["O", 0.6082, 0.7349, 0.8094], ["O", 0.4778, 0.3935, 0.5718], ["O", 0.9244, 0.9422, 0.8017], ["O", 0.9142, 0.6054, 0.3643], ["O", 0.3674, 0.0979, 0.6667], ["Hf", 0.3059, 0.0509, 0.7434], ["O", 0.0192, 0.3975, 0.3822], ["O", 0.7289, 0.2053, 0.7321], ["O", 0.7062, 0.9589, 0.8829], ["O", 0.7629, 0.2768, 0.5603], ["Hf", 0.9124, 0.9916, 0.5332], ["O", 0.0382, 0.9185, 0.5503], ["O", 0.8395, 0.6987, 0.7712], ["O", 0.2456, 0.3293, 0.6135], ["O", 0.3027, 0.4735, 0.7567], ["O", 0.1968, 0.6998, 0.2514], ["O", 0.4234, 0.7144, 0.3132], ["O", 0.1901, 0.3356, 0.4682], ["O", 0.744, 0.9092, 0.3662], ["O", 0.4812, 0.9816, 0.6989], ["O", 0.2131, 0.8784, 0.4636], ["O", 0.5003, 0.9845, 0.5371], ["O", 0.9493, 0.1824, 0.2987], ["O", 0.6064, 0.3097, 0.2544], ["O", 0.7194, 0.8421, 0.7121], ["Hf", 0.1499, 0.4856, 0.4486], ["Hf", 0.3455, 0.4969, 0.3312], ["O", 0.7644, 0.3515, 0.3557], ["O", 0.9195, 0.1551, 0.4283], ["O", 0.985, 0.743, 0.2751], ["O", 0.3902, 0.5284, 0.8694], ["Hf", 0.3454, 0.6869, 0.5683], ["Hf", 0.0293, 0.5979, 0.2962], ["O", 0.1773, 0.8688, 0.7214], ["Hf", 0.8025, 0.785, 0.4046], ["O", 0.494, 0.6448, 0.7091], ["Hf", 0.5379, 0.8392, 0.6993], ["Hf", 0.5953, 0.3499, 0.5384], ["O", 0.7837, 0.4135, 0.4547], ["O", 0.9553, 0.4078, 0.2808], ["O", 0.6857, 0.1714, 0.8347], ["Hf", 0.4496, 0.0093, 0.6179], ["O", 0.1624, 0.7247, 0.3521], ["O", 0.1935, 0.4785, 0.2836], ["Al", 0.858, 0.915, 0.6729], ["O", 0.3107, 0.5728, 0.4027], ["Al", 0.0473, 0.3441, 0.3156], ["O", 0.4943, 0.1895, 0.5784], ["O", 0.4753, 0.2119, 0.3366], ["Hf", 0.0804, 0.5813, 0.642], ["O", 0.4416, 0.4097, 0.3768], ["O", 0.4, 0.3385, 0.6824], ["Hf", 0.4089, 0.6228, 0.8003], ["Hf", 0.5211, 0.3911, 0.2962], ["O", 0.8462, 0.5226, 0.2617], ["O", 0.9623, 0.3738, 0.7877], ["O", 0.6413, 0.0953, 0.6193], ["O", 0.1505, 0.0868, 0.6383], ["Hf", 0.0615, 0.744, 0.4217], ["Hf", 0.3249, 0.4142, 0.5348], ["Hf", 0.0428, 0.142, 0.7787], ["O", 0.9417, 0.6818, 0.4851], ["Hf", 0.3439, 0.4779, 0.6722], ["Hf", 0.3439, 0.8246, 0.3136], ["O", 0.3377, 0.3435, 0.275], ["O", 0.1163, 0.6218, 0.7266], ["O", 0.1562, 0.0577, 0.7691], ["Hf", 0.0998, 0.1958, 0.4173], ["O", 0.0, 0.4735, 0.574], ["Al", 0.7646, 0.4866, 0.3933], ["O", 0.6598, 0.3532, 0.6583], ["Hf", 0.4044, 0.9234, 0.4629], ["O", 0.9495, 0.0656, 0.6995], ["O", 0.22, 0.721, 0.6007], ["O", 0.4057, 0.0981, 0.4645], ["O", 0.682, 0.1419, 0.4665], ["O", 0.9278, 0.2594, 0.6378], ["Al", 0.8238, 0.2333, 0.7944], ["Hf", 0.7474, 0.9267, 0.8097], ["Al", 0.4535, 0.6903, 0.4419], ["O", 0.3956, 0.7645, 0.7534], ["O", 0.4585, 0.5563, 0.4821], ["O", 0.2359, 0.1408, 0.4127], ["O", 0.9593, 0.3653, 0.4816], ["Hf", 0.0049, 0.8501, 0.7657], ["O", 0.0221, 0.176, 0.5633], ["O", 0.7026, 0.179, 0.2722], ["O", 0.676, 0.565, 0.6796], ["Al", 0.5419, 0.1501, 0.2833], ["H", 0.1994, 0.5241, 0.2501], ["H", 0.0294, 0.8239, 0.293], ["H", 0.2011, 0.7357, 0.2151], ["H", 0.2597, 0.2669, 0.2819], ["H", 0.7116, 0.0401, 0.8872], ["H", 0.2161, 0.331, 0.8513], ["H", 0.457, 0.5146, 0.8818], ["H", 0.0461, 0.7273, 0.8521]]}, "definitions": "The barrier for holes is the channel's valence edge less the insulator's, and that for electrons is the insulator's conduction edge less the channel's. By our own rule, the glass's valence edge passes over one filled level for every 20 anions, which in oxides usually puts it 0.2 to 0.7 eV under the highest, and with nitrogen can put it further. Its conduction edge passes over up to as many empty levels that are spread over fewer than ten atoms.", "run_times": ["r²SCAN and HSE06 on the channel in our DFT code, 2 runs (3 to 12 atoms): 17 to 235 s each on 16 vCPUs (AMD EPYC, Intel Xeon).", "melt, quench and vibrations of the glass with PET-MAD, 6 runs (116 atoms): 1,861 to 2,797 s each on 4 vCPUs (AMD EPYC).", "r²SCAN relaxation of the glass in our DFT code, 6 runs (116 atoms): 190 to 754 s each on 16 vCPUs (AMD EPYC, Intel Xeon).", "levels of the glass in our DFT code, once with HSE06 and twice with dielectric-dependent PBE0, 6 runs (116 atoms): 586 to 992 s each on 16 vCPUs (AMD EPYC, Intel Xeon).", "melt and quench of the film with PET-MAD, 16 runs (157 atoms): 2,080 to 4,168 s each on 4 vCPUs (AMD EPYC).", "relaxation of the sheet on the film with PET-MAD and D3, 16 runs (193 atoms): 593 to 836 s each on 4 vCPUs (AMD EPYC).", "r²SCAN+rVV10 relaxation of the stack in our DFT code, 16 runs (193 atoms): 154 to 281 s each on 16 vCPUs (AMD EPYC, Intel Xeon)."]}